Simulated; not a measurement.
{"material": "GaN with Be on 8.33% of the cation sites and O on 8.33% of the anion sites, stress-free", "series": ["Wurtzites with 4 Be on cation sites and 4 O on anion sites, in a cell of 48 formula units, stress-free: the host changes", "GaN with 4 X on cation sites and 4 O on anion sites, in a cell of 48 formula units, stress-free: the element X changes", "GaN with n Be on cation sites and n O on anion sites, in a cell of 48 formula units, stress-free: the number n changes"], "method": "Plane-wave PAW DFT in our DFT code, with static nuclei, in a neutral periodic cell of 48 formula units, Ga44Be4N44O4. Structures were searched with the learned potential PET-MAD, which also proposed the steps, and relaxed on r²SCAN+rVV10's forces at the k-point (¼, ¼, ¼). Values in r²SCAN, PBEsol and LDA are each relaxed again in that functional, on its own lattice, and HSE06's are single points on the r²SCAN+rVV10 structures. Energies, gaps and charges are taken on four k-points that include Γ, after a search for lower electronic states, which also tries spin in the main method, and in the others if the gap is narrow. A gap is between the last filled and the first empty level there, a defect's included. The smooth cutoff is centred at 570 eV, or 510 eV in HSE06. The cell's size and c/a are free, and it keeps its hexagonal shape. The cations are in one fixed quasi-random arrangement. Coordinations are Hoppe's effective ones, with their weighted bond lengths. The dopants' and vacancies' sites aren't searched again in the reversed state, so it can differ in energy. Uniform reversal is a climbing elastic band on which the columns of atoms along c are held in step. The atoms are otherwise free. A barrier is its top over the starting state. That top wasn't tested for a second unstable direction, so a lower way may lie beside it. The polarisation is half the charge that a reversal moves along c, by Berry phases. Those phases, and the images' and the reversed state's energies, are at (¼, ¼, ¼). The steepest slope is the field along c at which the band's own path would run downhill throughout. Nothing is relaxed in a field, so it only estimates the intrinsic coercive field. Real films switch by nuclei and moving walls, at lower fields. The free path holds no atoms, and its barrier depends on the cell's size. It was searched with PET-MAD, on which its way between the saddles rests. The other methods have only the saddle that is highest in the main one.", "known_errors": ["The checks against measurements give mean differences, for r²SCAN+rVV10 unless another method is named. Our marks were set beforehand. A value's is in brackets, and changes between compositions or stresses have to be within 50% of their size, with 80% going the right way.", "The polarisation, against the remanent one of AlScN, AlBN, AlYN, AlGdN, GaScN and ZnMgO films: 7% off on 15 values (mark 10%); the changes are 37% off; 6 of 6 go the right way. This met our marks.", "The steepest slope of a uniform reversal's energy against its polarisation, in stress-free cells, against alloy films' coercive fields: 4.0 times as large on 9 values (mark 50%). This missed our marks. In clamped AlScN it's 6 times. Films switch by nuclei and moving walls.", "That slope's relative changes, against those of coercive fields: the changes are 39% off; 12 of 14 go the right way. This met our marks.", "Barriers have no measured values. Other dopants weren't checked, nor the effects of vacancies.", "VASP's r²SCAN+rVV10 differs by 1% on 6 barriers (of 228 meV per formula unit on average).", "In undoped crystals, on 24 barriers (of 409 meV per formula unit on average), the differences from the RPA are 3% for r²SCAN+rVV10, 4% for r²SCAN, 8% for PBEsol, 4% for LDA and 2% for HSE06.", "The free path is searched twice, the second time harder, and the lower sound one is kept. ", "Our DFT code warns that the Berry phases' mesh is coarse, but 2×2×4 k-points changed 7 polarisations by 0.2% at most.", "Another quasi-random arrangement of the dopants changed 12 uniform barriers by 4% on average, and 19 meV per formula unit at most."], "starting_state": {"r²SCAN+rVV10": {"a_A": 3.152, "c_A": 5.121, "c_over_a": 1.625, "mean_u": 0.376, "least_and_most_buckling_of_a_column_A": [0.6, 0.73], "volume_per_cation_site_A3": 22.03, "by_element": {"Ga": {"coordination": 4.0, "bond_A": 1.937, "bader_charge_e": 1.68}, "Be": {"coordination": 3.4, "bond_A": 1.756, "bader_charge_e": 1.74}, "N": {"coordination": 3.9, "bond_A": 1.916, "bader_charge_e": -1.71}, "O": {"coordination": 3.7, "bond_A": 1.958, "bader_charge_e": -1.41}}}, "gap_eV": {"r²SCAN+rVV10": 2.48, "HSE06": 3.37}}, "uniform_reversal": {"by the layered hexagonal structure": {"motion": "Each buckled layer flattens, and buckles the other way.", "barrier_meV_per_formula_unit": {"r²SCAN+rVV10": 436.9, "r²SCAN": 440.4, "PBEsol": 416.5, "LDA": 433.6, "HSE06": 436.9}, "polarisation_uC_per_cm2": {"r²SCAN+rVV10": 133.0, "r²SCAN": 132.6, "PBEsol": 132.4, "LDA": 135.1}, "steepest_slope_as_a_field_there_and_back_MV_per_cm": {"r²SCAN+rVV10": [35.8, 36.1], "r²SCAN": [36.1, 36.5], "PBEsol": [34.3, 34.6], "LDA": [36.1, 36.5]}, "reversed_state's_energy_meV_per_formula_unit": {"r²SCAN+rVV10": 1.9, "r²SCAN": 1.8, "PBEsol": 1.9, "LDA": 2.0}, "r²SCAN+rVV10": {"anions'_mean_travel_against_the_cations_A": 1.271, "effective_charge_of_an_anion_over_that_travel_e": -2.88, "images": {"charge_switched_uC_per_cm2": [0.0, 5.4, 14.4, 30.6, 56.5, 92.0, 134.0, 174.2, 208.9, 234.5, 250.9, 260.3, 266.0], "energy_meV_per_formula_unit": [0.0, 13.9, 55.7, 133.9, 255.7, 382.6, 437.6, 385.9, 261.5, 140.0, 60.5, 16.7, 1.9], "largest_force_left_eV_per_A": 0.08}}, "top": {"r²SCAN+rVV10": {"a_A": 3.256, "c_A": 4.748, "c_over_a": 1.459, "mean_u": 0.5005, "least_and_most_buckling_of_a_column_A": [-0.01, 0.0], "volume_per_cation_site_A3": 21.79, "by_element": {"Ga": {"coordination": 3.6, "bond_A": 1.929, "bader_charge_e": 1.71}, "Be": {"coordination": 3.0, "bond_A": 1.695, "bader_charge_e": 1.75}, "N": {"coordination": 3.4, "bond_A": 1.904, "bader_charge_e": -1.74}, "O": {"coordination": 2.4, "bond_A": 1.793, "bader_charge_e": -1.47}}}, "gap_eV": {"r²SCAN+rVV10": 2.03, "HSE06": 2.87}}}}, "lowest_free_path_found": {"search": "PET-MAD relaxed 10 paths, towards 1 reversed state. The one that was kept, by its r²SCAN+rVV10 top, began as the route by the layered hexagonal structure, taken by single columns. It has 21 high summits in PET-MAD, of which r²SCAN+rVV10 refined 1.", "barrier_meV_per_formula_unit": {"r²SCAN+rVV10": 114.7, "r²SCAN": 109.3, "PBEsol": 107.2, "LDA": 114.4, "HSE06": 106.1}, "r²SCAN+rVV10": {"barrier_eV_per_cell": 5.51, "barrier_over_the_lowest_uniform_one": 0.26, "columns_at_the_top": {"under a fifth of the way": 10, "on their way": 1, "over four fifths of the way": 13}}, "top": {"r²SCAN+rVV10": {"a_A": 3.162, "c_A": 5.205, "c_over_a": 1.646, "mean_u": 0.5178, "least_and_most_buckling_of_a_column_A": [-0.72, 0.67], "volume_per_cation_site_A3": 22.53, "by_element": {"Ga": {"coordination": 3.9, "bond_A": 1.934, "bader_charge_e": 1.68}, "Be": {"coordination": 3.7, "bond_A": 1.776, "bader_charge_e": 1.74}, "N": {"coordination": 3.9, "bond_A": 1.915, "bader_charge_e": -1.71}, "O": {"coordination": 3.8, "bond_A": 1.946, "bader_charge_e": -1.43}}}, "gap_eV": {"r²SCAN+rVV10": 2.29, "HSE06": 3.17}}}, "changes": {"from": "GaN, stress-free", "the barrier to uniform reversal by the layered hexagonal structure, in meV per formula unit": {"r²SCAN+rVV10": -53.3, "r²SCAN": -55.0, "PBEsol": -51.6, "LDA": -53.4, "HSE06": -52.8, "methods_agree_on_the_sign": "yes"}, "the barrier on the lowest free path found, in meV per formula unit": {"r²SCAN+rVV10": -11.5, "r²SCAN": -10.7, "PBEsol": -11.3, "LDA": -12.2, "HSE06": -10.3, "methods_agree_on_the_sign": "yes"}, "the polarisation that reverses by the layered hexagonal structure, in μC/cm²": {"r²SCAN+rVV10": -1.2, "r²SCAN": -0.9, "PBEsol": -1.3, "LDA": -1.5, "methods_agree_on_the_sign": "yes"}}, "r²SCAN+rVV10_structure_at_the_top_by_the_layered_hexagonal_structure": {"cell_A": [[9.767, 0.0, 0.0], [0.0, 11.277, 0.0], [0.0, 0.0, 9.497]], "fractional_positions": {"Ga": "0.0011 0.9983 0.9741; 0.1683 0.2514 0.9646; 0.9994 0.1675 0.2210; 0.1684 0.4154 0.2273; 0.0075 0.9987 0.4645; 0.1723 0.2492 0.4727; 0.0006 0.1662 0.7168; 0.1741 0.4173 0.7078; 0.0004 0.4995 0.9686; 0.1689 0.7495 0.9724; 0.9983 0.6655 0.2211; 0.1726 0.9177 0.2272; 0.0062 0.4995 0.4681; 0.1725 0.7499 0.4648; 0.0034 0.6665 0.7171; 0.1723 0.9162 0.7103; 0.3304 0.0029 0.9689; 0.4990 0.2525 0.9642; 0.3363 0.1643 0.2311; 0.5046 0.4214 0.2096; 0.4925 0.2547 0.4745; 0.3374 0.1667 0.7084; 0.3330 0.5001 0.9849; 0.5015 0.7446 0.9699; 0.3399 0.6657 0.2320; 0.4997 0.9117 0.2028; 0.4977 0.7494 0.4676; 0.3369 0.6597 0.7029; 0.4981 0.9163 0.7356; 0.6686 0.0017 0.9715; 0.8326 0.2507 0.9673; 0.6641 0.1688 0.2293; 0.8277 0.4212 0.2258; 0.6601 0.0012 0.4670; 0.8348 0.2508 0.4703; 0.6617 0.1727 0.7085; 0.8266 0.4183 0.7115; 0.6665 0.5013 0.9664; 0.8318 0.7496 0.9533; 0.8298 0.9133 0.2282; 0.6591 0.5031 0.4706; 0.8335 0.7485 0.4853; 0.6607 0.6612 0.7121; 0.8330 0.9201 0.7120", "Be": "0.3332 0.0002 0.4696; 0.5004 0.4164 0.7260; 0.3331 0.4996 0.4526; 0.6650 0.6658 0.2267", "N": "0.0007 0.9968 0.2260; 0.1685 0.2499 0.2251; 0.0009 0.1675 0.4660; 0.1842 0.4224 0.4818; 0.0010 0.9985 0.7131; 0.1681 0.2490 0.7127; 0.0010 0.1659 0.9724; 0.1674 0.4183 0.9536; 0.0011 0.4967 0.2243; 0.1709 0.7498 0.2251; 0.9993 0.6694 0.4512; 0.1843 0.9211 0.4720; 0.0002 0.5013 0.7130; 0.1693 0.7460 0.7127; 0.9982 0.6678 0.9876; 0.1644 0.9143 0.9660; 0.3367 0.9993 0.1980; 0.5001 0.2547 0.2375; 0.3344 0.1515 0.4695; 0.3356 0.0020 0.7413; 0.4968 0.2666 0.7020; 0.3351 0.1714 0.9703; 0.5027 0.4172 0.9839; 0.3318 0.5005 0.2085; 0.5137 0.7449 0.2339; 0.3346 0.6509 0.4746; 0.4966 0.7533 0.7040; 0.3347 0.6658 0.9606; 0.5044 0.9131 0.9712; 0.6620 0.9996 0.2360; 0.8308 0.2521 0.2148; 0.6649 0.1707 0.4738; 0.8320 0.4182 0.4704; 0.6635 0.0004 0.7030; 0.8339 0.2502 0.7233; 0.6635 0.1665 0.9645; 0.8320 0.4188 0.9674; 0.6659 0.5157 0.2331; 0.6670 0.6700 0.4908; 0.8327 0.9144 0.4577; 0.6491 0.4903 0.7044; 0.8361 0.7511 0.7215; 0.6667 0.6654 0.9482; 0.8319 0.9156 0.9830", "O": "0.4804 0.4273 0.4535; 0.4809 0.9240 0.4679; 0.3530 0.4914 0.7294; 0.8147 0.7411 0.2176"}}, "run_times": ["one route's r²SCAN+rVV10 relaxations and elastic bands in our DFT code, with starts and steps from PET-MAD (96 atoms): 429 s on 8 vCPUs (AMD EPYC).", "a search for paths with PET-MAD, and its r²SCAN+rVV10 saddles in our DFT code, 2 runs (96 atoms): 3,075 to 10,700 s each on 16 vCPUs (Intel Xeon).", "r²SCAN+rVV10 single points in our DFT code, with a search for lower electronic states and Bader charges (96 atoms): 712 s on 8 vCPUs (AMD EPYC 9755).", "the phases, bands and saddle relaxed again in r²SCAN, in our DFT code, with steps from PET-MAD (96 atoms): 700 s on 8 vCPUs (AMD EPYC).", "r²SCAN single points in our DFT code, with a search for lower electronic states (96 atoms): 174 s on 8 vCPUs (AMD EPYC 9755).", "the phases, bands and saddle relaxed again in PBEsol, in our DFT code, with steps from PET-MAD (96 atoms): 375 s on 8 vCPUs (AMD EPYC).", "PBEsol single points in our DFT code, with a search for lower electronic states (96 atoms): 348 s on 8 vCPUs (Intel Xeon).", "the phases, bands and saddle relaxed again in LDA, in our DFT code, with steps from PET-MAD (96 atoms): 594 s on 8 vCPUs (Intel Xeon).", "LDA single points in our DFT code, with a search for lower electronic states (96 atoms): 162 s on 8 vCPUs (AMD EPYC).", "HSE06 single points in our DFT code, with a search for lower electronic states (96 atoms): 42 s on one H100.", "r²SCAN+rVV10 single points in our DFT code, with a search for lower electronic states and Berry phases (96 atoms): 360 s on 8 vCPUs (Intel Xeon).", "r²SCAN single points in our DFT code, with a search for lower electronic states and Berry phases (96 atoms): 216 s on 8 vCPUs (AMD EPYC).", "PBEsol single points in our DFT code, with a search for lower electronic states and Berry phases (96 atoms): 373 s on 8 vCPUs (Intel Xeon).", "LDA single points in our DFT code, with a search for lower electronic states and Berry phases (96 atoms): 136 s on 8 vCPUs (AMD EPYC)."]}